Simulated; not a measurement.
{"formula": "ZnWO3F2", "space_group": "Cmcm", "property": "relaxed structure and formation energy", "method": {"name": "r²SCAN", "program": "dft", "known_error": "On oxides and halides in our tests, it missed measured formation enthalpies by 0.07 eV per atom and volumes by 1% on average. Its competing phases and elements may have used any of our builds. Put on one zero, their energies agreed within 0.13 meV per atom in nine of ten, but about one magnetic run in fifty ended in another state."}, "notes": ["The values with spin–orbit coupling rest on a further run, with no atom moved. All the others leave it out.", "The hull is built from a list of measured and predicted phases of these elements, in the same method. Most of those were relaxed by a learned potential and then loosely by DFT, which in a few left the potential's cell as it was.", "In our tests the cohesive energies of 22 transition metals missed by 0.4 eV per atom on average, and a compound carries its elements' errors in proportion.", "A label such as O1 counts that element's sites, in the structure's order.", "The formation energy is relative to hcp Zn, bcc W, O₂ molecules and F₂ molecules.", "Our list of phases has no other structure of this formula, so none was compared.", "In a wide-gap oxide of Ti, V, Nb, Ta, Mo or W, the gap in r²SCAN is typically 0 to 15% below the measured edge of absorption, by our tests."], "values": {"formation_energy_eV_per_atom": -2.418, "energy_above_hull_meV_per_atom": 14, "cohesive_energy_eV_per_atom": 5.24, "band_gap_eV": 3.9, "gap_is_direct": false, "least_direct_gap_eV": 4.01, "density_g_per_cm3": 6.3, "volume_Å3_per_atom": 12.62, "magnetic_order": "none", "formation_energy_with_spin_orbit_eV_per_atom": -2.409, "band_gap_with_spin_orbit_eV": 3.87, "least_direct_gap_with_spin_orbit_eV": 3.98, "dimensions_of_bonding": 3, "is_polar": false, "nearest_neighbours_Å": {"W–O": 1.75, "Zn–O": 1.9, "W–F": 2.11}, "neighbours": {"Zn": "2 O at 1.90 Å (180° apart) and 4 F at 2.22 Å", "W": "4 O (2 at 1.75 and 2 at 1.88 Å) and 2 F at 2.11 Å [WO₄F₂ octahedron, uneven bonds, angles 79 to 101°]", "O1": "2 W at 1.88 Å (152° apart)", "O2": "1 W at 1.75 Å and 1 Zn at 1.90 Å (W–O–Zn 164°)", "F": "1 W at 2.11 Å and 2 Zn at 2.22 Å"}, "shortest_distances_of_other_pairs_Å": {"Zn–W": 3.61, "Zn–Zn": 3.65, "W–W": 3.65}, "lowest_mixture_of_other_formulas": [{"formula": "WO3", "space_group": "Pbcn", "share_of_atoms": 0.571, "formation_energy_eV_per_atom": -2.313, "structure_is_from": "the Materials Project"}, {"formula": "ZnF2", "space_group": "P4_2/mnm", "share_of_atoms": 0.429, "formation_energy_eV_per_atom": -2.591, "structure_is_from": "the Materials Project"}], "energy_above_that_mixture_meV_per_atom": 14}, "structure": {"cell": {"a": 3.655, "b": 10.042, "c": 9.627}, "sites": [["Zn", "4a", 0, 0, 0], ["W", "4c", 0, 0.2686, 0.25], ["O", "4c", 0, 0.8136, 0.25], ["O", "8f", 0, 0.157, 0.11], ["F", "8f", 0, 0.4296, 0.1095]], "relaxed_in": "r²SCAN", "before_relaxation": {"source": "a calculated one from the Open Quantum Materials Database", "space_group": "P2_1/m", "cell": {"a": 3.664, "b": 9.475, "c": 5.264, "beta": 108.59}, "sites": [["Zn", "2a", 0, 0, 0], ["W", "2e", 0.26, 0.25, 0.5459], ["O", "2e", 0.803, 0.25, 0.638], ["O", "4f", 0.154, 0.1053, 0.3229], ["F", "4f", 0.4205, 0.111, 0.8748]]}}, "notes_on_the_results": {"notes": ["DFT reaches this structure both by itself and after a learned potential has taken the relaxation's first steps. No distortion of lower symmetry was looked for, except any that an order of spins or orbitals brings, so the crystal may be unstable against one.", "The crystal's relaxation began in space group P2_1/m with 14 atoms in the primitive cell, and ended within 0.03 Å of the higher symmetry of space group Cmcm.", "Through its 2 O and 4 F, Zn shares edges with 2 Zn, and corners with 6 W. Through its 4 O and 2 F, W shares corners with 6 Zn and 2 W (W–O–W 152°).", "No moments survive from a start with parallel spins.", "The band gap is indirect, from the zone-boundary point k = (0.5, 0.5, 0) to the zone-boundary point k = (0, 1, 0). The least direct gap lies at the zone-boundary point k = (0, 1, 0). Here k is in the reciprocal axes of the conventional cell."]}, "run_times": {"relaxation_and_ground_state": ["The learned potential PET-MAD, first guess at the structure, which DFT may not use (14 atoms): 16 s on 4 vCPUs (AMD EPYC).", "r²SCAN single point, 3 runs (14 atoms): from 9 s (40 k-points) to 19 s (60 k-points, spin-polarised) on 4 vCPUs (AMD EPYC), summing to 46 s.", "r²SCAN relaxation, 2 runs (14 atoms): 10 s (234 k-points, 2 steps) and 11 s (60 k-points, 8 steps) on 16 vCPUs (AMD EPYC).", "r²SCAN relaxation (14 atoms, 40 k-points, 6 steps): 11 s on 4 vCPUs (AMD EPYC).", "r²SCAN single point with band energies (14 atoms, 60 k-points, bands at 126 k-points): 13 s on 16 vCPUs (AMD EPYC).", "r²SCAN single point with band energies (14 atoms, 60 k-points, bands at 15 k-points): 14 s on 4 vCPUs (AMD EPYC).", "r²SCAN+SOC single point with band energies (14 atoms, 40 k-points, bands at 13 k-points): 9 s on 16 vCPUs (AMD EPYC).", "Together these used 17 vCPU-minutes."]}}